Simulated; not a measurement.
{"material": "amorphous Si₄O₅N₂", "defect": "interstitial F", "method": "These results are calculated by density functional theory, in the hybrid HSE06 unless a key names another functional. The film is modelled by 6 periodic cells, with no surface, which were chosen from 32 for a low energy, a wide gap and few dangling bonds. First learned NEP potentials quenched them from the melt at about 4 K/ps and a chosen density, with springs against gas molecules, and the learned PET-MAD-S 1.6 annealed those. r²SCAN then aged each by keeping whichever of over 100 local disturbances lowered it, and r²SCAN+rVV10 relaxed it to zero stress. Plain r²SCAN then relaxed its atoms once more. Each site is a random hollow of a cell. The film only relaxes about the defect, and isn't melted or annealed with it, so an impurity that was there during growth may be bonded otherwise. The search can move the defect by a bond or more, and to another place at each charge. Our plane-wave PAW DFT code relaxed each charge at fixed volume and spin, first in r²SCAN (500 eV) from distorted starts and from the neighbouring charges' structures, and then in HSE06 (450 eV) from the best of those, at the k-point (¼, ¼, ¼), with Γ too for the band edges. Spin–orbit coupling and zero-point motion are left out. Charged cells have Kumagai and Oba's correction, and vertical levels that of Gake et al., both in our own code, with the film's dielectric constants from perturbation theory in r²SCAN, at Γ in one to three of its cells.", "known_error": "In our tests, mostly on vacancies, H and main-group guests in oxides and nitrides, a site's thermodynamic level in HSE06 moved by 0.05 eV in VASP at the same structures (root mean square), by 0.2 in a cell four times as large, and by 0.2 with 60% more starts, which moved a mean of six sites by 0.1. Most hardly moved, and a few by 1 eV or more. Those starts moved HSE06's vertical levels by 0.4 eV, and formation energies in both HSE06 and r²SCAN by 0.2, apart from two sites in Si₃N₄. Where we compared them, HSE06's gaps of such cells lay from about 1.5 eV under measured ones (SiO₂ and AlN) to about 1 over (Nb₂O₅), so whether a level near an edge is in a real film's gap isn't settled.", "check_against_measurements": "We found no measured level of an identified defect in an amorphous nitride. In HSE06, eleven vertical levels in amorphous oxides were 0.9 eV from measured absorption, photoemission and detrapping energies (root mean square), which misses our bar of 0.6, though an absorption also has the attraction that these leave out. The error in a change was 1.2 eV, against 2.1 for predicting none. HSE06's thermodynamic levels in two silicate glasses failed against redox potentials in melts: under 80% of pairs were in order, and changes were worse than predicting none. A melt compensates each charge and these cells don't, and the errors follow the defect's charge, by about 1 eV for each unit.", "warnings": ["Some of these results are doubtful; see the notes after them."], "definitions": "A level is the Fermi level at which two relaxed charges are equal in energy, whatever barrier lies between them. A vertical level keeps the atoms of its first charge, and has no attraction between electron and hole. Each method's edges are its own highest filled and lowest empty levels of the same cell with nothing added. They can be tail states, and they and the film's own traps can lie on the miscoordinated atoms that a fast quench leaves. U is the level at which a charge gains an electron less that at which it loses one. It is given only at sites where every carrier is on or beside the defect, so its mean needn't be the difference of the mean levels. A carrier counts as spread if under about half of it lies in a sphere of 15 atoms' volume. So small a cell can't hold a shallow, hydrogen-like state. A state with no unpaired electron is spin-restricted. Each method has its own state of each charge, which is the lowest that it found, except that one with a spread carrier has to be 0.7 eV lower to count, and one with a carrier trapped elsewhere 0.5 eV. Charges that weren't tried can be lower, as the film itself can trap further carriers. A bond is any contact within 0.45 Å of the covalent radii's sum that no third atom bridges at over 80°. Formation energies have the Fermi level at the method's own valence edge, and exchange atoms with F₂ molecules. They leave out what the glass itself gained, where undoing the defect shows a gain. An atom's spin or share is that in its Voronoi cell.", "charges_tried": ["0", "−1"], "site": "5 of 6", "place_angstrom": [3.4, 9.88, 6.15], "the_host_cells_atoms_by_number_of_bonds_in_r2scan": {"N": {"2": 1, "3": 19}, "O": {"2": 49, "3": 1}, "Si": {"4": 40}}, "structure_before_relaxing_made_from_the_r2scan_host": {"lattice_angstrom": [[11.436, -0.091, 0.064], [-0.092, 11.406, 0.148], [0.065, 0.148, 11.152]], "positions_angstrom": {"N1": [10.45, 8.49, 7.92], "N2": [9.74, 11.21, 1.17], "N3": [2.96, 6.52, 1.05], "N4": [5.6, 7.33, 1.32], "N5": [2.16, 5.39, 9.82], "N6": [3.51, 3.82, 0.92], "N7": [4.33, 5.38, 3.16], "N8": [11.22, 1.05, 9.98], "N9": [2.45, 9.31, 1.1], "N10": [0.33, 5.61, 5.06], "N11": [7.03, 7.51, 9.93], "N12": [4.31, 1.19, 1.29], "N13": [8.2, 6.93, 7.5], "N14": [7.2, 0.73, 1.1], "N15": [5.28, 9.98, 1.99], "N16": [6.26, 11.31, 6.02], "N17": [2.19, 2.65, 9.19], "N18": [9.1, 6.66, 4.91], "N19": [1.09, 6.95, 7.54], "N20": [9.8, 6.37, 9.81], "O21": [4.19, 5.6, 5.84], "O22": [6.23, 3.07, 0.58], "O23": [2.22, 8.06, 9.94], "O24": [4.86, 5.73, 10.52], "O25": [0.94, 4.33, 7.57], "O26": [7.29, 8.11, 3.23], "O27": [6.69, 2.39, 7.07], "O28": [11.41, 8.08, 5.4], "O29": [8.11, 5.45, 2.86], "O30": [5.93, 6.0, 7.82], "O31": [3.61, 6.83, 8.09], "O32": [10.62, 11.05, 7.28], "O33": [7.74, 1.95, 4.75], "O34": [1.38, 9.65, 6.94], "O35": [5.77, 0.77, 3.4], "O36": [5.89, 3.79, 4.95], "O37": [8.21, 4.31, 6.11], "O38": [3.22, 10.98, 3.24], "O39": [0.96, 0.05, 1.4], "O40": [11.27, 3.72, 9.96], "O41": [10.38, 4.05, 3.48], "O42": [2.35, 0.18, 10.29], "O43": [8.47, 3.08, 1.95], "O44": [10.83, 7.11, 2.96], "O45": [11.01, 2.24, 1.1], "O46": [3.73, 8.16, 3.11], "O47": [1.71, 4.38, 3.02], "O48": [0.44, 7.33, 0.61], "O49": [10.23, 5.76, 7.17], "O50": [0.22, 10.03, 10.8], "O51": [4.71, 2.51, 9.94], "O52": [1.6, 0.58, 7.84], "O53": [6.08, 8.7, 7.55], "O54": [3.87, 2.71, 3.37], "O55": [4.31, 1.54, 7.54], "O56": [10.2, 5.16, 1.26], "O57": [7.99, 11.05, 3.52], "O58": [0.58, 2.87, 4.9], "O59": [8.27, 10.01, 7.29], "O60": [7.67, 9.54, 1.24], "O61": [1.11, 0.33, 5.26], "O62": [4.05, 4.14, 7.96], "O63": [9.16, 7.47, 0.86], "O64": [9.38, 10.39, 9.61], "O65": [6.46, 6.28, 4.73], "O66": [7.49, 5.68, 11.44], "O67": [6.15, 11.28, 8.44], "O68": [10.83, 0.9, 3.4], "O69": [8.9, 2.52, 10.7], "O70": [1.83, 1.58, 3.05], "Si71": [0.71, 1.43, 4.19], "Si72": [5.82, 1.01, 7.18], "Si73": [3.29, 4.06, 2.65], "Si74": [7.16, 3.13, 5.7], "Si75": [1.98, 7.77, 0.42], "Si76": [6.14, 6.56, 11.08], "Si77": [6.46, 8.71, 1.93], "Si78": [10.53, 6.76, 1.38], "Si79": [0.43, 4.24, 4.03], "Si80": [8.2, 10.95, 1.85], "Si81": [5.21, 5.24, 4.64], "Si82": [10.77, 6.86, 4.54], "Si83": [9.67, 10.0, 8.05], "Si84": [0.43, 5.59, 6.76], "Si85": [7.76, 6.69, 3.84], "Si86": [3.83, 2.69, 8.61], "Si87": [10.4, 10.98, 10.72], "Si88": [9.7, 7.01, 8.34], "Si89": [2.21, 6.85, 8.86], "Si90": [10.54, 2.49, 10.7], "Si91": [0.77, 11.15, 6.87], "Si92": [4.67, 2.62, 0.38], "Si93": [5.69, 0.29, 1.81], "Si94": [3.62, 9.64, 2.38], "Si95": [8.71, 5.83, 6.33], "Si96": [0.4, 8.38, 6.9], "Si97": [3.38, 1.22, 2.77], "Si98": [1.27, 4.06, 9.17], "Si99": [7.68, 2.35, 0.74], "Si100": [6.68, 10.19, 7.3], "Si101": [4.44, 5.62, 7.44], "Si102": [7.05, 0.5, 4.37], "Si103": [8.53, 6.79, 10.74], "Si104": [6.75, 7.35, 8.24], "Si105": [4.18, 6.84, 2.22], "Si106": [1.48, 10.52, 0.4], "Si107": [1.43, 1.13, 9.33], "Si108": [9.27, 4.42, 2.36], "Si109": [3.35, 5.38, 11.11], "Si110": [11.04, 0.76, 1.8], "F111": [3.4, 9.88, 6.15]}}, "gap_in_hse06_ev": 5.08, "gap_in_r2scan_ev": 4.14, "levels": [{"charges": "0/−1", "above_valence_edge_in_hse06_ev": 1.41, "below_conduction_edge_in_hse06_ev": 3.67, "above_valence_edge_in_r2scan_ev": 0.78, "notes_on_hse06": ["Here the spin changes on the atoms beside the F, and hardly on the F itself."]}], "vertical_levels": [{"from_charge": "0", "to_charge": "−1", "above_valence_edge_in_hse06_ev": 2.85, "below_conduction_edge_in_hse06_ev": 2.23}], "states_in_hse06": [{"charge": "0", "unpaired_electrons": 1, "carriers": "on or beside the defect", "lowest_of_the_charges_tried_at_fermi_levels": "below 1.41 eV", "formation_energy_in_hse06_ev": -2.44, "formation_energy_in_r2scan_ev": -2.75, "bonds_of_the_added_F": "Si at 1.58 Å", "atoms_with_most_spin": [{"atom": "N16", "spin": 0.88, "from_the_added_atom_angstrom": 2.8, "bonds": "Si at 1.72, Si at 1.72 Å"}], "unpaired_electrons_tried_in_either_method": [1], "starts": {"HSE06": 1, "r²SCAN": 14}, "largest_force_ev_per_angstrom": 0.042, "relaxed_positions_of_atoms_that_moved_over_0.15_angstrom": {"N16": [6.66, 10.46, 5.35], "N17": [2.1, 2.72, 9.37], "O27": [6.36, 2.31, 6.93], "O33": [7.79, 1.74, 4.87], "O35": [5.96, 0.76, 3.31], "O36": [5.99, 3.75, 4.75], "O51": [4.72, 2.72, 10.05], "O52": [1.47, 0.72, 7.76], "O53": [6.06, 8.55, 7.46], "O55": [4.02, 1.56, 7.89], "O57": [8.24, 11.08, 3.3], "O59": [8.15, 10.03, 7.43], "O67": [5.76, 11.15, 7.76], "Si72": [5.27, 1.12, 7.03], "Si80": [8.25, 10.93, 1.66], "Si86": [3.71, 2.81, 8.82], "Si100": [6.62, 9.99, 7.01], "Si102": [7.26, 0.34, 4.18], "F111": [4.59, 12.24, 5.73]}}, {"charge": "−1", "unpaired_electrons": 0, "lowest_of_the_charges_tried_at_fermi_levels": "above 1.41 eV", "formation_energy_in_hse06_ev": -1.03, "formation_energy_in_r2scan_ev": -1.98, "correction_included_in_hse06_ev": 0.3, "bonds_of_the_added_F": "Si at 1.59 Å", "unpaired_electrons_tried_in_either_method": [0], "starts": {"HSE06": 1, "r²SCAN": 10}, "largest_force_ev_per_angstrom": 0.026, "relaxed_positions_of_atoms_that_moved_over_0.15_angstrom": {"N1": [10.26, 8.44, 7.87], "N13": [8.12, 6.75, 7.49], "N14": [7.22, 0.71, 0.94], "N16": [6.72, 10.52, 5.45], "N17": [2.1, 2.72, 9.38], "O21": [4.27, 5.47, 5.85], "O27": [6.29, 2.21, 6.84], "O30": [5.85, 5.91, 7.95], "O32": [10.42, 11.01, 7.34], "O33": [7.81, 1.76, 4.81], "O34": [1.2, 9.68, 7.07], "O35": [5.97, 0.77, 3.32], "O36": [5.99, 3.75, 4.73], "O37": [8.11, 4.14, 6.16], "O39": [1.06, 0.18, 1.33], "O51": [4.71, 2.7, 10.06], "O52": [1.41, 0.72, 7.78], "O53": [6.01, 8.5, 7.4], "O55": [3.99, 1.55, 7.88], "O57": [8.23, 11.09, 3.28], "O59": [7.99, 9.99, 7.76], "O61": [0.89, 0.24, 5.28], "O62": [3.9, 4.17, 8.02], "O64": [9.45, 10.29, 9.73], "O67": [5.6, 11.07, 7.8], "O70": [1.93, 1.5, 3.21], "Si72": [5.19, 1.01, 6.96], "Si74": [7.08, 2.94, 5.61], "Si80": [8.26, 10.94, 1.67], "Si83": [9.5, 9.94, 8.14], "Si86": [3.71, 2.8, 8.82], "Si91": [0.56, 11.16, 6.93], "Si95": [8.64, 5.66, 6.33], "Si100": [6.57, 10.0, 6.98], "Si102": [7.25, 0.26, 4.26], "F111": [4.35, 12.23, 5.72]}}], "notes_on_the_results": {"warnings": ["HSE06 often shares a hole between two O in silica, as at five of our six sites of Al there, where spin resonance finds it on one."]}}